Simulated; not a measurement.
{"formula": "Li4MnPdO6", "space_group": "C2", "property": "band gap", "method": {"name": "HSE06, without phonons or spin–orbit coupling", "program": "dft", "known_error": "In our tests on 44 magnetic insulators of 3d metals, HSE06 missed the measured gap, mostly an edge of absorption, by 0.7 eV on average, and was usually too wide."}, "notes": ["The least direct gap is taken within one spin.", "HSE06's band edges were sought on its k-mesh, at points where the ground state's bands lie at or near their edges, and where its own levels pointed to a narrower gap. So a place that symmetry doesn't fix is usually taken from those bands, and is only rough.", "Excitations within a partly filled d shell can absorb light far below this gap.", "Coordinates of k are in the reciprocal axes of the conventional cell.", "The remaining notes are on the crystal's structure and ground state.", "r²SCAN+U can choose the wrong magnetic order, or give one to a crystal that really has none."], "caution": "The crystal's structure or ground state is in some doubt; see the notes after the results.", "structure": {"cell": {"a": 5.013, "b": 8.674, "c": 5.043, "beta": 109.51}, "sites": [["Li", "2a", 0, 0, 0], ["Li", "2a", 0, 0.3245, 0], ["Li", "2a", 0, 0.6616, 0], ["Li", "2b", 0, 0.1622, 0.5], ["Mn", "2b", 0, 0.4953, 0.5], ["Pd", "2b", 0, 0.8289, 0.5], ["O", "4c", 0.2257, 0.6552, 0.7318], ["O", "4c", 0.2373, 0.4899, 0.2724], ["O", "4c", 0.2422, 0.3417, 0.7297]], "relaxed_in": "r²SCAN+U (U = 1.7 eV on Mn)", "starting_structure": "a calculated one from the Open Quantum Materials Database"}, "values": {"band_gap_eV": 3.41, "gap_type": "indirect", "valence_top_at": "zone-boundary point k = (0, 1, 0)", "conduction_bottom_at": "near k = (0.16, 1, 0.37)", "least_direct_gap_eV": 3.68, "least_direct_gap_at": "near k = (0.12, 0.97, 0.41)", "sizes_of_the_largest_moments_within_atomic_spheres_μB": {"Mn": 2.65}}, "ground_state": {"method": "r²SCAN+U", "program": "dft", "energy_above_hull_meV_per_atom": 5, "band_gap_eV": 2.07, "magnetic_order": "ferromagnetic", "kind_of_order_is_decided_in_this_method": false}, "notes_on_the_results": {"notes": ["Both edges belong to the majority spin.", "The remaining notes are on the crystal's structure and ground state.", "The magnetic order is undecided, since the lowest states are too close to rank with confidence.", "The gap depends on the order: in r²SCAN+U and on the same k-points, another state, with opposed spins and no net moment, has a gap that is 0.11 eV wider."]}, "run_times": {"this_property": ["HSE06 single point with band energies (12 atoms, 4×4×4 k-mesh, bands at 6 k-points, spin-polarised): 50 s on 16 vCPUs (Intel Xeon)."]}}